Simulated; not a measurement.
{"formula": "C5H8ClN3", "space_group": "C2/m", "property": "orbital make-up of the electronic states", "method": {"name": "r²SCAN+rVV10, with Löwdin's projections of the states", "program": "our DFT code", "known_error": "In our tests on 61 crystals, our DFT code and VASP agreed within 0.05 eV on a centre and 1 point on a share nine times in ten, but another choice of orbitals often changes a share by 10 to 60% of itself, and typically moves a centre by 0.1 eV, or by 0.3 for an early metal's d and 0.7 for a metal's p."}, "notes": ["Our DFT code projects the states on free atoms' orbitals, made orthogonal by Löwdin's method, and our own script averages over energy, so counts and shares are approximate.", "A shell's centre is the mean energy of the middle 80% of its filled states, over all its element's atoms, and its marks are the means around their 10% and 90% points. Its count includes its share of the bonds, so a formally empty shell has one too.", "Energies are from the valence-band top, and states are counted down to −12 eV. A shell may have gaps between its marks, so its centre is a mean and needn't be a level. Weight in a distant band can pull a mark far out, and the centre too.", "The shares of the highest filled and the lowest empty state are means over any states that are degenerate with them. Those within 0.3 eV can differ, since a flatter band nearby can outweigh that state.", "The rest of the states lies in shells that aren't named, such as most elements' outer s, or in no orbital, as between the atoms.", "The remaining notes are on the crystal's structure and ground state.", "In a crystal of molecules, the gap in r²SCAN+rVV10 was typically 35 to 45% narrower than by G₀W₀ in our tests."], "caution": "Some of these results are doubtful; see the notes after them.", "values": {"filled_shells": {"C 2p": {"electrons_per_atom": 2.6, "centre_eV": -5.68, "lower_mark_eV": -10.3, "upper_mark_eV": -1.5}, "H 1s": {"electrons_per_atom": 0.6, "centre_eV": -7.18, "lower_mark_eV": -10.6, "upper_mark_eV": -4.4}, "N 2p": {"electrons_per_atom": 3.9, "centre_eV": -6.22, "lower_mark_eV": -10.5, "upper_mark_eV": -1.4}, "Cl 3p": {"electrons_per_atom": 5.7, "centre_eV": -1.5, "lower_mark_eV": -2.2, "upper_mark_eV": -1.3}}, "shares_within_0.3_eV_of_the_valence_band_top_percent": {"C 2p": 57, "N 2p": 38, "Cl 3p": 2, "the rest": 2}, "shares_within_0.3_eV_of_the_conduction_band_bottom_percent": {"C 2p": 67, "N 2p": 23, "H 1s": 2, "Cl 3p": 1, "the rest": 7}, "shares_of_the_highest_filled_state_percent": {"C 2p": 54, "N 2p": 41, "Cl 3p": 2, "the rest": 3}, "shares_of_the_lowest_empty_state_percent": {"C 2p": 66, "N 2p": 24, "H 1s": 1, "the rest": 8}}, "structure": {"cell": {"a": 10.729, "b": 9.035, "c": 6.634, "beta": 96.8}, "sites": [["C", "4i", 0.2082, 0, 0.349], ["C", "8j", 0.0171, 0.1326, 0.2577], ["C", "8j", 0.1458, 0.1339, 0.3191], ["H", "4i", 0.1398, 0, 0.8083], ["H", "4i", 0.3083, 0, 0.3968], ["H", "8j", 0.0032, 0.3498, 0.7986], ["H", "8j", 0.1374, 0.2501, 0.857], ["H", "8j", 0.1927, 0.2396, 0.3398], ["N", "4i", 0.0429, 0, 0.7687], ["N", "8j", 0.0523, 0.2566, 0.7736], ["Cl", "4i", 0.331, 0, 0.8763]], "relaxed_in": "r²SCAN+rVV10", "starting_structure": "a measured one from the Crystallography Open Database"}, "ground_state": {"method": "r²SCAN+rVV10", "program": "our DFT code", "energy_above_hull_meV_per_atom": 117, "magnetic_order": "none"}, "notes_on_the_results": {"notes": ["What a shell has below the lowest energy that is counted, as in the 2s bands of N, O and F, is left out, so its count can be short. That limit may run through a band here, so the marks and centres of C 2p, H 1s and N 2p may depend on it."]}, "run_times": {"this_property": ["Our DFT code, r²SCAN+rVV10 single point with density of states (34 atoms, 4×4×4 k-mesh, 576-point k-mesh for the density of states): 30 s on 16 vCPUs (AMD EPYC)."]}}